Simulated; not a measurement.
{"formula": "AcZrSbO6", "space_group": "P-31c", "property": "electric field gradients and quadrupole couplings", "method": {"name": "r²SCAN", "program": "dft", "known_error": "In our tests on 74 crystals, 83 quadrupole couplings of various elements lay typically 10% from the measured ones, and within 25% four times in five, though small ones can be far off."}, "notes": ["The gradients are for atoms at rest. Vzz is the tensor's principal value of largest size. A coupling is the size of eQVzz/h, for the isotope's tabulated quadrupole moment Q (Stone, IAEA, INDC(NDS)-0833, 2021).", "Spin–orbit coupling is left out, which can move the gradients at and beside Sb. In our tests it moved some heavy elements' by next to nothing, and Bi's in Bi₂Se₃ by over half.", "We haven't compared a gradient at Ac with measurement, so the known error doesn't cover it.", "The remaining notes are on the crystal's structure and ground state.", "The gap in r²SCAN is typically 20 to 30% too narrow, by our tests."], "values": {"sites": {"Ac": {"Vzz_1e21_V_per_m2": -10.9, "asymmetry": 0.0}, "Zr": {"Vzz_1e21_V_per_m2": 6.05, "asymmetry": 0.0, "isotope": "91Zr", "quadrupole_coupling_size_MHz": 25.8, "highest_NQR_line_MHz": 7.73}, "Sb": {"Vzz_1e21_V_per_m2": 0.96, "asymmetry": 0.0, "Vzz_axis": "along c", "isotope": "121Sb", "quadrupole_coupling_size_MHz": 12.6, "highest_NQR_line_MHz": 3.78}, "O": {"Vzz_1e21_V_per_m2": 6.9, "asymmetry": 0.21, "isotope": "17O", "quadrupole_coupling_size_MHz": 4.27, "highest_NQR_line_MHz": 1.27}}}, "structure": {"cell": {"a": 5.448, "c": 10.641}, "sites": [["Ac", "2b", 0, 0, 0], ["Zr", "2c", "1/3", "2/3", 0.25], ["Sb", "2d", "2/3", "1/3", 0.25], ["O", "12i", 0.0155, 0.3818, 0.6449]], "relaxed_in": "r²SCAN", "starting_structure": "a calculated one from the Alexandria database"}, "ground_state": {"method": "r²SCAN", "program": "dft", "energy_above_hull_meV_per_atom": 35, "magnetic_order": "none"}, "notes_on_the_results": {"notes": ["By Löwdin's projections, Sb's p orbital along the axis of Vzz holds 0.58 electrons, and the two across it 0.59 each on average. These counts move charge from anions to cations, so they compare only between sites with like neighbours, and to about 0.03 electron. In our tests an imbalance of under 0.2 electron followed the gradient poorly."]}, "run_times": {"this_property": ["r²SCAN single point with electric field gradients (18 atoms, 196 k-points): 26 s on 4 vCPUs (Intel Xeon).", "r²SCAN single point (18 atoms, 196 k-points): 41 s on 4 vCPUs (Intel Xeon).", "Together these used 4.5 vCPU-minutes."]}}